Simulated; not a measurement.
{"material": "amorphous Si₂N₂O", "defect": "S in place of O", "method": "These results are calculated by density functional theory, in the hybrid HSE06 unless a key names another functional. The film is modelled by 6 periodic cells, with no surface, which were chosen from 32 for a low energy, a wide gap and few dangling bonds. First the learned potential PET-MAD-S 1.6 quenched 1 from the melt at about 60 K/ps, with springs to keep hot anions from pairing; learned NEP potentials quenched 5 from the melt at about 4 K/ps and a chosen density, with springs against gas molecules, and the learned PET-MAD-S 1.6 annealed those. r²SCAN then aged each by keeping whichever of over 100 local disturbances lowered it, and r²SCAN+rVV10 relaxed it to zero stress. Plain r²SCAN then relaxed its atoms once more. Each site is a random O atom of a cell. The film only relaxes about the defect, and isn't melted or annealed with it, so an impurity that was there during growth may be bonded otherwise. Our plane-wave PAW DFT code relaxed each charge at fixed volume and spin, first in r²SCAN (500 eV) from distorted starts and from the neighbouring charges' structures, and then in HSE06 (450 eV) from the best of those, at the k-point (¼, ¼, ¼), with Γ too for the band edges. Spin–orbit coupling and zero-point motion are left out. Charged cells have Kumagai and Oba's correction, and vertical levels that of Gake et al., both in our own code, with the film's dielectric constants from perturbation theory in r²SCAN, at Γ in one to three of its cells.", "known_error": "In our tests, mostly on vacancies, H and main-group guests in oxides and nitrides, a site's thermodynamic level in HSE06 moved by 0.05 eV in VASP at the same structures (root mean square), by 0.2 in a cell four times as large, and by 0.2 with 60% more starts, which moved a mean of six sites by 0.1. Most hardly moved, and a few by 1 eV or more. Those starts moved HSE06's vertical levels by 0.4 eV, and formation energies in both HSE06 and r²SCAN by 0.2, apart from two sites in Si₃N₄. Where we compared them, HSE06's gaps of such cells lay from about 1.5 eV under measured ones (SiO₂ and AlN) to about 1 over (Nb₂O₅), so whether a level near an edge is in a real film's gap isn't settled.", "check_against_measurements": "We found no measured level of an identified defect in an amorphous nitride. In HSE06, eleven vertical levels in amorphous oxides were 0.9 eV from measured absorption, photoemission and detrapping energies (root mean square), which misses our bar of 0.6, though an absorption also has the attraction that these leave out. The error in a change was 1.2 eV, against 2.1 for predicting none. HSE06's thermodynamic levels in two silicate glasses failed against redox potentials in melts: under 80% of pairs were in order, and changes were worse than predicting none. A melt compensates each charge and these cells don't, and the errors follow the defect's charge, by about 1 eV for each unit.", "definitions": "A level is the Fermi level at which two relaxed charges are equal in energy, whatever barrier lies between them. A vertical level keeps the atoms of its first charge, and has no attraction between electron and hole. Each method's edges are its own highest filled and lowest empty levels of the same cell with nothing added. They can be tail states, and they and the film's own traps can lie on the miscoordinated atoms that a fast quench leaves. U is the level at which a charge gains an electron less that at which it loses one. It is given only at sites where every carrier is on or beside the defect, so its mean needn't be the difference of the mean levels. A carrier counts as spread if under about half of it lies in a sphere of 15 atoms' volume. So small a cell can't hold a shallow, hydrogen-like state. A state with no unpaired electron is spin-restricted. Each method has its own state of each charge, which is the lowest that it found, except that one with a spread carrier has to be 0.7 eV lower to count, and one with a carrier trapped elsewhere 0.5 eV. Charges that weren't tried can be lower, as the film itself can trap further carriers. A bond is any contact within 0.45 Å of the covalent radii's sum that no third atom bridges at over 80°. Formation energies have the Fermi level at the method's own valence edge, and exchange atoms with orthorhombic S₈ and O₂ molecules. They leave out what the glass itself gained, where undoing the defect shows a gain. An atom's spin or share is that in its Voronoi cell.", "charges_tried": ["+2", "+1", "0", "−1"], "site": "5 of 6", "place_angstrom": [7.69, 2.3, 9.94], "bonds_of_the_O_that_was_there_in_r2scan": "Si at 1.62, Si at 1.66 Å", "the_host_cells_atoms_by_number_of_bonds_in_r2scan": {"N": {"2": 1, "3": 41, "4": 2}, "O": {"2": 22}, "Si": {"4": 43, "5": 1}}, "structure_before_relaxing_made_from_the_r2scan_host": {"lattice_angstrom": [[11.337, 0.254, -0.166], [0.25, 10.984, -0.148], [-0.163, -0.148, 10.613]], "positions_angstrom": {"N1": [8.77, 9.13, 2.86], "N2": [8.17, 6.69, 4.06], "N3": [2.21, 6.44, 2.21], "N4": [10.74, 3.15, 1.56], "N5": [10.92, 9.67, 0.27], "N6": [0.51, 2.91, 10.1], "N7": [9.17, 7.46, 9.51], "N8": [11.46, 5.09, 3.51], "N9": [9.17, 4.62, 10.14], "N10": [5.64, 9.97, 2.73], "N11": [2.77, 4.83, 10.33], "N12": [8.68, 7.69, 6.68], "N13": [3.48, 1.18, 2.65], "N14": [6.34, 8.63, 5.38], "N15": [10.79, 10.63, 2.88], "N16": [7.32, 0.22, 6.13], "N17": [9.13, 4.55, 5.44], "N18": [8.39, 0.29, 0.86], "N19": [7.36, 4.24, 8.06], "N20": [2.13, 9.41, 2.17], "N21": [6.39, 2.25, 1.66], "N22": [6.63, 4.73, 0.22], "N23": [3.69, 10.61, 0.24], "N24": [2.83, 3.4, 8.26], "N25": [6.66, 5.74, 5.85], "N26": [4.66, 9.15, 8.93], "N27": [-0.02, 8.02, 7.86], "N28": [7.24, 9.33, 8.19], "N29": [7.6, 2.59, 5.81], "N30": [10.2, 1.32, 5.37], "N31": [10.31, 1.21, 9.96], "N32": [4.44, 4.2, 2.03], "N33": [9.78, 2.94, 7.61], "N34": [3.45, 2.3, 0.21], "N35": [5.73, 0.41, 10.11], "N36": [-0.3, 5.66, 1.09], "N37": [4.19, 8.08, 0.94], "N38": [4.15, 10.43, 4.59], "N39": [1.0, 0.55, 1.45], "N40": [5.65, 1.64, 4.31], "N41": [7.08, 4.03, 3.27], "N42": [8.21, 1.09, 3.54], "N43": [3.41, 0.74, 8.56], "N44": [2.04, 3.66, 2.07], "O45": [8.64, 6.83, 1.38], "O46": [0.62, 1.98, 3.82], "O47": [2.84, 9.79, 6.75], "O48": [6.75, 6.8, 8.35], "O49": [4.02, 7.91, 3.65], "O50": [6.67, 9.06, 0.22], "O51": [5.06, 2.29, 6.97], "O52": [0.52, 1.46, 7.72], "O53": [2.27, 8.54, 9.3], "O54": [2.73, 1.44, 6.12], "O55": [5.36, 10.58, 6.89], "O56": [0.43, 7.13, 10.02], "O57": [11.25, 7.84, 2.88], "O58": [0.29, 3.57, 5.98], "O59": [11.05, 6.5, 5.73], "O60": [10.46, 8.98, 5.14], "O61": [1.41, 10.69, 4.75], "O62": [4.72, 5.31, 7.98], "O63": [9.66, 9.9, 8.8], "O64": [2.25, 6.2, 8.05], "O65": [6.42, 7.59, 2.35], "Si66": [3.5, 2.73, 1.89], "Si67": [10.39, 7.86, 6.36], "Si68": [8.01, 7.57, 2.63], "Si69": [0.58, 3.35, 2.93], "Si70": [7.11, 1.43, 0.35], "Si71": [10.76, 5.04, 5.11], "Si72": [2.3, 3.22, 9.9], "Si73": [8.93, 10.81, 2.35], "Si74": [6.29, 5.47, 7.53], "Si75": [9.74, 10.73, 10.17], "Si76": [7.59, 3.95, 9.79], "Si77": [2.58, -0.01, 1.77], "Si78": [4.69, 0.44, 3.59], "Si79": [3.08, 7.94, 2.29], "Si80": [6.16, 4.05, 1.64], "Si81": [10.33, 8.99, 3.55], "Si82": [6.17, 1.63, 5.98], "Si83": [8.44, 3.68, 6.85], "Si84": [0.15, 1.75, 0.7], "Si85": [1.32, 7.36, 8.69], "Si86": [10.75, 4.36, 0.34], "Si87": [8.49, 1.17, 5.27], "Si88": [0.49, 6.15, 2.53], "Si89": [9.52, 6.41, 0.11], "Si90": [6.78, 9.85, 6.6], "Si91": [10.94, 2.48, 6.42], "Si92": [6.19, 9.74, 9.46], "Si93": [2.82, 10.85, 5.51], "Si94": [10.83, 2.22, 8.73], "Si95": [7.42, 7.27, 5.51], "Si96": [6.92, 2.29, 3.3], "Si97": [4.01, 0.77, 10.15], "Si98": [7.69, 5.04, 4.53], "Si99": [-0.05, 0.58, 4.32], "Si100": [3.54, 8.89, 10.19], "Si101": [3.5, 2.04, 7.45], "Si102": [8.02, 7.8, 8.29], "Si103": [5.09, 9.05, 4.19], "Si104": [0.59, 9.96, 1.65], "Si105": [10.56, 8.5, 9.36], "Si106": [3.0, 5.06, 1.48], "Si107": [4.04, 10.19, 7.76], "Si108": [3.27, 5.05, 8.63], "Si109": [5.71, 8.76, 1.49], "S110": [7.69, 2.3, 9.94]}}, "gap_in_hse06_ev": 4.71, "gap_in_r2scan_ev": 3.81, "levels": [{"charges": "+2/+1", "above_valence_edge_in_hse06_ev": -0.62, "below_conduction_edge_in_hse06_ev": 5.33, "above_valence_edge_in_r2scan_ev": -1.3, "notes_on_hse06": ["Here it lies below the valence edge, so charge +2 is at best metastable.", "Here a carrier lies mainly on the film's atoms beyond the defect's first neighbours at charge +1, in a trap that the film has anyway or that the defect made."]}, {"charges": "+1/0", "above_valence_edge_in_hse06_ev": 0.3, "below_conduction_edge_in_hse06_ev": 4.41, "above_valence_edge_in_r2scan_ev": -0.23, "notes_on_hse06": ["Here a carrier lies mainly on the film's atoms beyond the defect's first neighbours at charge +1, in a trap that the film has anyway or that the defect made."]}, {"charges": "0/−1", "above_valence_edge_in_hse06_ev": 4.09, "below_conduction_edge_in_hse06_ev": 0.62, "above_valence_edge_in_r2scan_ev": 3.41, "notes_on_hse06": ["Here a carrier lies mainly on the film's atoms beyond the defect's first neighbours at charge −1, in a trap that the film has anyway or that the defect made."]}], "vertical_levels": [{"from_charge": "+2", "to_charge": "+1", "above_valence_edge_in_hse06_ev": 2.89, "below_conduction_edge_in_hse06_ev": 1.83}], "states_in_hse06": [{"charge": "+2", "unpaired_electrons": 0, "carriers": "on or beside the defect", "formation_energy_in_r2scan_ev": 5.86, "correction_included_in_hse06_ev": 1.18, "bonds_of_the_added_S": "N at 1.84, Si at 2.07 Å", "new_bonds_between_anions": ["N35–S110 at 1.84 Å"], "other_minima": [{"uncorrected_energy_over_this_in_hse06_ev": 0.09, "unpaired_electrons": 2, "carriers": "some trapped elsewhere in the film"}, {"uncorrected_energy_over_this_in_hse06_ev": 0.28, "unpaired_electrons": 0}], "unpaired_electrons_tried_in_either_method": [0, 2], "starts": {"HSE06": 3, "r²SCAN": 11}, "largest_force_ev_per_angstrom": 0.028, "relaxed_positions_of_atoms_that_moved_over_0.15_angstrom": {"N31": [10.19, 1.3, 10.01], "Si70": [7.09, 1.25, 0.56], "Si76": [7.63, 4.39, 9.73], "Si89": [9.65, 6.51, 0.13], "Si92": [6.14, 9.6, 9.4], "S110": [6.8, 1.54, 9.15]}}, {"charge": "+1", "unpaired_electrons": 1, "carriers": "some trapped elsewhere in the film", "lowest_of_the_charges_tried_at_fermi_levels": "below 0.30 eV", "formation_energy_in_r2scan_ev": 4.56, "correction_included_in_hse06_ev": 0.39, "bonds_of_the_added_S": "Si at 2.08, Si at 2.08 Å", "atoms_with_most_spin": [{"atom": "N22", "spin": 0.82, "from_the_added_atom_angstrom": 3.2, "bonds": "Si at 1.74, Si at 1.74 Å"}], "unpaired_electrons_tried_in_either_method": [1], "starts": {"HSE06": 2, "r²SCAN": 13}, "largest_force_ev_per_angstrom": 0.016, "relaxed_positions_of_atoms_that_moved_over_0.15_angstrom": {"N19": [7.44, 4.43, 7.97], "N23": [3.5, 10.56, 0.19], "N35": [5.58, 0.21, 10.34], "O50": [6.66, 8.91, 0.2], "Si70": [7.02, 1.23, 0.45], "Si76": [7.69, 4.03, 9.64], "S110": [7.45, 1.99, 9.28]}}, {"charge": "0", "unpaired_electrons": 0, "lowest_of_the_charges_tried_at_fermi_levels": "above 0.30 eV and below 4.09 eV", "formation_energy_in_r2scan_ev": 4.33, "bonds_of_the_added_S": "Si at 2.07, Si at 2.13 Å", "unpaired_electrons_tried_in_either_method": [0], "starts": {"HSE06": 1, "r²SCAN": 10}, "largest_force_ev_per_angstrom": 0.01, "relaxed_positions_of_atoms_that_moved_over_0.15_angstrom": {"N19": [7.43, 4.43, 7.99], "N23": [3.51, 10.57, 0.2], "N35": [5.58, 0.22, 10.33], "O50": [6.66, 8.91, 0.2], "Si70": [7.02, 1.26, 0.42], "S110": [7.55, 1.97, 9.29]}}, {"charge": "−1", "unpaired_electrons": 1, "carriers": "some trapped elsewhere in the film", "lowest_of_the_charges_tried_at_fermi_levels": "above 4.09 eV", "formation_energy_in_r2scan_ev": 7.74, "correction_included_in_hse06_ev": 0.14, "bonds_of_the_added_S": "Si at 2.07, Si at 2.12 Å", "atoms_with_most_spin": [{"atom": "Si73", "spin": 0.54, "from_the_added_atom_angstrom": 4.5, "bonds": "N at 1.75, N at 1.76, N at 1.77 Å"}, {"atom": "N10", "spin": 0.1, "from_the_added_atom_angstrom": 5.9, "bonds": "Si at 1.73, Si at 1.77, Si at 1.78 Å"}], "other_minima": [{"uncorrected_energy_over_this_in_hse06_ev": 0.48, "unpaired_electrons": 1}], "unpaired_electrons_tried_in_either_method": [1], "starts": {"HSE06": 3, "r²SCAN": 13}, "largest_force_ev_per_angstrom": 0.014, "relaxed_positions_of_atoms_that_moved_over_0.15_angstrom": {"N15": [10.94, 10.57, 2.95], "N19": [7.45, 4.45, 7.99], "N23": [3.53, 10.55, 0.19], "N35": [5.58, 0.23, 10.32], "O50": [6.65, 8.91, 0.21], "Si70": [7.03, 1.26, 0.4], "Si73": [8.26, 10.72, 2.32], "S110": [7.53, 2.0, 9.26]}}]}